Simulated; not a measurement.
{"formula": "AcOBr", "space_group": "P4/nmm", "property": "band gap", "method": {"name": "HSE06, without phonons or spin–orbit coupling, but for the values that name the coupling", "program": "dft"}, "notes": ["The change that spin–orbit coupling makes to the gap is from HSE06 made self-consistent with it."], "values": {"band_gap_eV": 5.46, "gap_type": "direct", "valence_top_at": "Γ", "conduction_bottom_at": "Γ", "least_direct_gap_eV": 5.46, "band_gap_with_spin_orbit_eV": 5.24, "least_direct_gap_with_spin_orbit_eV": 5.24}, "structure": {"origin_choice": 2, "cell": {"a": 4.307, "c": 7.602}, "sites": [["Ac", "2c", 0.25, 0.25, 0.1642], ["O", "2a", 0.75, 0.25, 0], ["Br", "2c", 0.25, 0.25, 0.6363]], "relaxed_in": "r²SCAN", "starting_structure": "a measured one from the Crystallography Open Database"}, "ground_state": {"method": "r²SCAN", "program": "dft", "energy_above_hull_meV_per_atom": 0, "band_gap_eV": 4.73, "band_gap_with_spin_orbit_eV": 4.56, "magnetic_order": "none"}, "notes_on_the_results": {"on_the_method": {"known_error": "In our tests on crystals other than halides to which it gave 4 to 6 eV, HSE06 missed 14 measured band gaps by 0.4 eV on average, nearly always too narrow, and 28 edges of absorption by as much, either way."}}, "run_times": {"this_property": ["HSE06 single point with band energies (6 atoms, 75 k-points, bands at 4 k-points): 2.4 min on 16 vCPUs (AMD EPYC).", "HSE06 single point (6 atoms, 32 k-points): 14 s on 16 vCPUs (AMD EPYC).", "HSE06+SOC single point (6 atoms, 32 k-points): 2.2 min on 16 vCPUs (AMD EPYC).", "Together these used 77 vCPU-minutes."]}}